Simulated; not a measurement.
{"formula": "Cs2NpO4", "space_group": "I4/mmm", "property": "electric field gradients and quadrupole couplings", "method": {"name": "r²SCAN+U (U = 1 eV on Np)", "program": "dft", "known_error": "In our tests on 74 crystals, none a known magnet or with a U, 83 quadrupole couplings lay typically 10% from the measured ones, but small ones can be far off, and in four salts with nearly degenerate d orbitals Fe's Mössbauer splittings were mostly 1.6 to 3 times too large."}, "notes": ["The gradients are for atoms at rest. Vzz is the tensor's principal value of largest size. A coupling is the size of eQVzz/h, for the isotope's tabulated quadrupole moment Q (Stone, IAEA, INDC(NDS)-0833, 2021). A site's number counts its element's sites in the structure's order.", "Spin–orbit coupling is left out, which can move the gradients at and beside Np. In our tests it moved some heavy elements' by next to nothing, and Bi's in Bi₂Se₃ by over half.", "The gradients are those of the magnetic state, whose order, uneven filling of the orbitals or slight distortion can give a site a gradient or an asymmetry that the structure's symmetry forbids. Where it makes a site's atoms differ, the largest is given. An NQR line leaves out the hyperfine field of that order, which would split it.", "The remaining notes are on the crystal's structure and ground state.", "The ground state's moments on neptunium are the spins alone, without the orbital moments that spin–orbit coupling brings. The real moments on neptunium, and their order, may be quite different, or they may vanish.", "With spin–orbit coupling a gap in r²SCAN+U is usually too narrow, so it needn't be nearer the real one than the gap without.", "r²SCAN+U can choose the wrong magnetic order, or give one to a crystal that really has none."], "caution": "Some of these results are doubtful; see the notes after them.", "values": {"sites": {"Cs": {"Vzz_1e21_V_per_m2": 0.52, "asymmetry": 0.0, "isotope": "133Cs", "quadrupole_coupling_size_MHz": 0.043, "highest_NQR_line_MHz": 0.009}, "Np": {"Vzz_1e21_V_per_m2": null}, "O1": {"Vzz_1e21_V_per_m2": 3.71, "asymmetry": 0.98, "isotope": "17O", "quadrupole_coupling_size_MHz": 2.3, "highest_NQR_line_MHz": 0.61}, "O2": {"Vzz_1e21_V_per_m2": 3.75, "asymmetry": 0.0, "Vzz_axis": "along c (towards a neighbouring Np)", "isotope": "17O", "quadrupole_coupling_size_MHz": 2.32, "highest_NQR_line_MHz": 0.697}}}, "structure": {"cell": {"a": 4.383, "c": 14.913}, "sites": [["Cs", "4e", 0, 0, 0.3457], ["Np", "2a", 0, 0, 0], ["O", "4c", 0, 0.5, 0], ["O", "4e", 0, 0, 0.1271]], "relaxed_in": "r²SCAN+U (U = 1 eV on Np)", "starting_structure": "a calculated one from the Materials Project"}, "ground_state": {"method": "r²SCAN+U", "program": "dft", "energy_above_hull_meV_per_atom": 0, "magnetic_order": "antiferromagnetic"}, "notes_on_the_results": {"notes": ["In 10²¹ V/m², Vzz comes out as +44.7 (asymmetry 0.00) at Np. That isn't given as a value, since the f shell may be partly filled, and this calculation can't be relied on for which of its orbitals are filled.", "By Löwdin's projections, O1's p orbital along the axis of Vzz holds 1.49 electrons, and the two across it 1.64 each on average; O2's p orbital along the axis of Vzz holds 1.46 electrons, and the two across it 1.59 each on average. These counts move charge from anions to cations, so they compare only between sites with like neighbours, and to about 0.03 electron. In our tests an imbalance of under 0.2 electron followed the gradient poorly.", "Where the asymmetry is near 1, Vzz's sign and axis say little.", "The remaining notes are on the crystal's structure and ground state.", "The electrons with a U may settle in several states, and this is the lowest that a search found in this cell."]}, "run_times": {"this_property": ["r²SCAN+U single point with electric field gradients (14 atoms, 144 k-points, spin-polarised): 18 s on 16 vCPUs (Intel Xeon).", "r²SCAN+U single point (14 atoms, 144 k-points, spin-polarised): 19 s on 16 vCPUs (AMD EPYC).", "Together these used 9.9 vCPU-minutes."]}}